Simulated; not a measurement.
{"formula": "MgMnF5", "space_group": "P2_1/c", "property": "refractive index and optical absorption", "method": {"name": "r²SCAN+U by independent particles, moved to HSE06's gap, without excitons, local fields, phonons or spin–orbit coupling", "program": "dft", "known_error": "We have no test on magnets, and in our tests on 54 other crystals with direct gaps over 1.2 eV, it missed the refractive index measured below the gap by 3% on average."}, "notes": ["In a magnet one shift for all transitions is crude, and those within an ion's own shell, which colour many such crystals, are missing.", "The onsets share the error of HSE06's gap. In our tests on 44 magnetic insulators of 3d metals, HSE06 missed the measured gap, mostly an edge of absorption, by 0.7 eV on average, and was usually too wide.", "Coordinates of k are in the reciprocal axes of the conventional cell.", "The remaining notes are on the crystal's structure and ground state.", "In our tests on five chlorides and bromides, the gap in r²SCAN with a U was up to 1.5 eV too narrow. We have tested no fluoride, whose gap may be several eV too narrow.", "r²SCAN+U can choose the wrong magnetic order, or give one to a crystal that really has none."], "caution": "Some of these results are doubtful; see the notes after them.", "values": {"refractive_index_at_long_wavelengths": 1.48, "electronic_permittivity": 2.19, "refractive_index_at_589_nm": 1.49, "refractive_index_at_589_nm_by_polarisation": {"along c": 1.43, "along b": 1.52, "perpendicular to the bc plane": 1.52}, "birefringence_at_long_wavelengths": 0.08, "birefringence_at_589_nm": 0.086, "abbe_number": 54, "onset_of_direct_absorption_at_1_per_μm_eV": 4.32, "onset_above_band_gap_eV": 0.12, "onset_of_direct_absorption_at_10_per_μm_eV": 6.44, "direct_absorption_at_589_nm_per_μm": 0, "efficiency_of_an_ideal_solar_cell_0.5_μm_thick_by_direct_absorption_percent": 0.0}, "structure": {"cell": {"a": 4.996, "b": 9.399, "c": 7.727, "beta": 110.07}, "sites": [["Mg", "4e", 0.0246, 0.013, 0.2187], ["Mn", "4e", 0.3886, 0.24, 0.6282], ["F", "4e", 0.0881, 0.1183, 0.6225], ["F", "4e", 0.1381, 0.1111, 0.0108], ["F", "4e", 0.3049, 0.16, 0.3583], ["F", "4e", 0.3084, 0.6388, 0.3479], ["F", "4e", 0.3664, 0.6027, 0.7492]], "relaxed_in": "r²SCAN+U (U = 1.7 eV on Mn)", "starting_structure": "a calculated one from the Materials Project"}, "ground_state": {"method": "r²SCAN+U", "program": "dft", "energy_above_hull_meV_per_atom": 35, "magnetic_order": "antiferromagnetic"}, "notes_on_the_results": {"notes": ["Every transition is moved up by 1.85 eV, which makes the least direct gap 4.22 eV, as in HSE06. The band gap in HSE06 is 4.19 eV, and without phonons nothing is absorbed between the two.", "The transition across r²SCAN+U's least direct gap, at the zone-boundary point k = (0.5, 0, −0.5), is forbidden or nearly so: its Kane energy 2|p|²/m is under 0.01 eV. No transition at that point up to 3.0 eV higher has a mean Kane energy of 1 eV.", "Some polarisation reaches 1 per μm at 4.26 eV, but from 4.54 to 5.54 eV none does, and only at 5.77 eV do they all. The first polarisation lies along b and the last nearly perpendicular to the ab plane, 90° apart. In between, the strongest absorption falls back to 0.00 per μm, at 4.71 eV.", "Up to 11 eV, the mean ε₂, smoothed by 0.1 eV, has peaks of 0.71 at 6.5 eV, 0.89 at 7.4 eV and 2.2 at 8.5 eV.", "A weaker band lies below the main absorption, and the onset at 1 per μm may be either's."]}, "run_times": {"this_property": ["HSE06 single point with band energies (28 atoms, 24 k-points, bands at 4 k-points, spin-polarised): 52 s on 16 vCPUs (AMD EPYC).", "r²SCAN+U single point with independent-particle optics (28 atoms, 108 k-points, 217 bands, k·p interpolation between the k-points, spin-polarised): 2.1 min on 16 vCPUs (AMD EPYC).", "r²SCAN+U single point with independent-particle optics (28 atoms, 108 k-points, 1 k-point for the optics, 59 empty bands, spin-polarised): 86 s on 16 vCPUs (AMD EPYC).", "Together these used 71 vCPU-minutes."]}}